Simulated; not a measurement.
{"material": "GaN with In on 33.3% of the cation sites, as a (0001) film at -2% biaxial strain", "wanted": "its permittivity, stiffness and piezoelectric constants", "series": ["GaN with 16 X on cation sites, in a cell of 48 formula units, as a film at -2% strain: the element X changes", "GaN with n In on cation sites, in a cell of 48 formula units, as a film at -2% strain: the number n changes", "GaN with 16 In on cation sites, in a cell of 48 formula units, as a film: the strain changes"], "method": "Plane-wave PAW DFT in our DFT code, at 0 K, in a neutral periodic cell of 48 formula units, Ga32In16N48, with a smooth cutoff centred at 570 eV (510 in HSE06). Structures were searched with the learned potential PET-MAD, and relaxed on the forces of r²SCAN+rVV10. The cations are in one fixed quasi-random arrangement. The film is a bulk cell with no surfaces, whose plane is held at this strain from the same composition's stress-free wurtzite phase (positive is tensile). Its height is free. Values in r²SCAN, PBEsol and LDA are each relaxed again in that functional, on its own lattice. Gaps are between the last filled and the first empty level on four k-points that include Γ, after a search for lower electronic states, and HSE06's are on the r²SCAN+rVV10 structures. Optical permittivities and Born charges are by perturbation theory, on k-points that our DFT code refines. The ions' harmonic response, the stiffness and the Berry phases are by finite differences on a shifted 2×2×2 k-mesh.", "definitions": "Permittivities are relative and at fixed strain, stiffnesses are at fixed field, and piezoelectric constants are the proper ones. All are those of one domain, with no part from moving walls, hopping defects or a change of phase. Axis 3 is c, from a cation to the anion that it bonds along c, and the tensors are averaged about it. d33f = e33/C33 and e31f = e31 − e33·C13/C33 are a clamped film's, kt² = e33²/(e33² + ε₀·ε33·C33), and the sound speed is the longitudinal one at open circuit. Stiffnesses are the slopes of the stress in the strained state, and C13 is that of σ3. The effective polar frequency is that at which one vibration with all the Born charges' strength would give the ions' part of the permittivity. The shifts are means along axis 3, for a field or a strain along it, and linearity is tested only there. Coordinations are Hoppe's effective ones.", "known_errors": ["Mean errors of r²SCAN+rVV10 against measurements at room temperature, with marks that were set beforehand: undoped wurtzites' stiffness, 5% on 15 values (mark 10%); undoped wurtzites' piezoelectric constants, 17% on 6 values (mark 20%); undoped wurtzites' static permittivity, 8% on 5 values (mark 15%); d33 in wurtzite alloys other than AlScN, 57% on 4 values (mark 30%), which misses; their gain in d33, 37% on 6 changes with doping (mark 50%); wurtzites' optical permittivity, 12% on 11 values (mark 10%) and 37% on 5 changes with doping (mark 50%), which misses.", "For GaN alone, the sizes were off by these amounts: static permittivity +0 to +1% (2 values); stiffness −2 to +5% (5 values); optical permittivity +1% (1 value).", "Most alloys' measured values are films' or resonators', and laboratories differ by up to about half, so that error may not all be the method's. Strained films, GaN's piezoelectric constants and hosts other than AlN, GaN and ZnO weren't checked against measurements.", "Against denser k-meshes, in three alloys, the semilocal permittivities, stiffnesses and e33 moved by 0.2% at most, and the shears' e by under 2%.", "In 8 polar cells VASP, along our DFT code's patterns of shifts, differed on average by 12.6% in the ions' part of ε33, 1.2% in e33 and 0.3% in C33.", "In 12 nitride alloys, the standard deviation between two or three quasi-random arrangements was 0 to 8% in e33, 1 to 12% in d33f and 0 to 5% in ε33."], "phases": {"wurtzite": {"static_permittivity_33": {"r²SCAN+rVV10": 11.53, "r²SCAN": 11.65, "PBEsol": 12.41, "LDA": 11.8}, "static_permittivity_11": {"r²SCAN+rVV10": 10.17, "r²SCAN": 10.22, "PBEsol": 10.99, "LDA": 10.49}, "optical_permittivity_33": {"r²SCAN+rVV10": 6.34, "r²SCAN": 6.33, "PBEsol": 7.04, "LDA": 6.74}, "optical_permittivity_11": {"r²SCAN+rVV10": 5.97, "r²SCAN": 5.96, "PBEsol": 6.68, "LDA": 6.37}, "e33_C_per_m2": {"r²SCAN+rVV10": 0.73, "r²SCAN": 0.66, "PBEsol": 0.67, "LDA": 0.74}, "e31_C_per_m2": {"r²SCAN+rVV10": -0.7, "r²SCAN": -0.67, "PBEsol": -0.68, "LDA": -0.72}, "e15_C_per_m2": {"r²SCAN+rVV10": -0.48, "r²SCAN": -0.45, "PBEsol": -0.45, "LDA": -0.48}, "d33f_pm_per_V": {"r²SCAN+rVV10": 1.97, "r²SCAN": 1.82, "PBEsol": 1.91, "LDA": 1.97}, "e31f_C_per_m2": {"r²SCAN+rVV10": -0.91, "r²SCAN": -0.86, "PBEsol": -0.88, "LDA": -0.93}, "thickness_coupling_kt2_percent": {"r²SCAN+rVV10": 1.4, "r²SCAN": 1.2, "PBEsol": 1.2, "LDA": 1.4}, "C33_GPa": {"r²SCAN+rVV10": 369, "r²SCAN": 363, "PBEsol": 351, "LDA": 376}, "C11_GPa": {"r²SCAN+rVV10": 329, "r²SCAN": 327, "PBEsol": 312, "LDA": 332}, "C12_GPa": {"r²SCAN+rVV10": 153, "r²SCAN": 148, "PBEsol": 144, "LDA": 155}, "C13_GPa": {"r²SCAN+rVV10": 109, "r²SCAN": 105, "PBEsol": 102, "LDA": 112}, "C44_GPa": {"r²SCAN+rVV10": 72, "r²SCAN": 73, "PBEsol": 69, "LDA": 72}, "sound_speed_along_c_km_per_s": {"r²SCAN+rVV10": 7.47, "r²SCAN": 7.43, "PBEsol": 7.29, "LDA": 7.45}, "gap_eV": {"r²SCAN+rVV10": 1.31, "r²SCAN": 1.32, "PBEsol": 0.91, "LDA": 1.08, "HSE06": 2.14}, "lattice_constants_A": {"r²SCAN+rVV10": [3.229, 5.414], "r²SCAN": [3.238, 5.425], "PBEsol": [3.233, 5.424], "LDA": [3.203, 5.377]}, "what_explains_them_in_r²SCAN+rVV10": {"c_over_a": 1.677, "mean_u": 0.3714, "least_and_most_buckling_of_a_column_A": [0.57, 0.79], "volume_per_cation_site_A3": 24.45, "density_g_per_cm3": 6.707, "by_element": {"Ga": {"coordination": 4.0, "bond_A": 1.942, "bader_charge_e": 1.66, "born_charge_11_33_e": [2.66, 2.83], "shift_against_N_pm_per_MV_per_cm": 0.22, "shift_against_N_pm_per_percent_of_strain": 0.62}, "In": {"coordination": 4.0, "bond_A": 2.112, "bader_charge_e": 1.57, "born_charge_11_33_e": [2.77, 2.93], "shift_against_N_pm_per_MV_per_cm": 0.28, "shift_against_N_pm_per_percent_of_strain": 1.34}, "N": {"coordination": 3.8, "bond_A": 1.981, "bader_charge_e": -1.63, "born_charge_11_33_e": [-2.69, -2.87]}}, "mean_stress_in_the_plane_GPa": -7.9, "effective_polar_frequency_11_33_per_cm": [540, 517], "ions'_part_of_the_permittivity_33": {"linear": 5.19, "between fields of ±1 MV/cm": 5.19}, "with_the_ions_clamped": {"e33_C_per_m2": -0.91, "C33_GPa": 438}, "ions'_part_of_e33_C_per_m2": {"linear": 1.64, "between strains of ±0.5%": 1.64}}}}, "changes": {"from": "GaN with In on 33.3% of the cation sites, as a (0001) film at 0% biaxial strain", "the wurtzite phase's static permittivity along c": {"r²SCAN+rVV10": -0.32, "r²SCAN": -0.31, "PBEsol": -0.39, "LDA": -0.35, "methods_agree_on_the_sign": "yes"}, "the wurtzite phase's e33, in C/m²": {"r²SCAN+rVV10": -0.25, "r²SCAN": -0.25, "PBEsol": -0.24, "LDA": -0.24, "methods_agree_on_the_sign": "yes"}, "the wurtzite phase's d33 with its plane clamped, in pm/V": {"r²SCAN+rVV10": -1.02, "r²SCAN": -1.0, "PBEsol": -1.01, "LDA": -0.95, "methods_agree_on_the_sign": "yes"}, "the wurtzite phase's thickness coupling kt², in %": {"r²SCAN+rVV10": -1.3, "r²SCAN": -1.2, "PBEsol": -1.1, "LDA": -1.2, "methods_agree_on_the_sign": "yes"}, "the wurtzite phase's C33, in GPa": {"r²SCAN+rVV10": 41, "r²SCAN": 39, "PBEsol": 38, "LDA": 41, "methods_agree_on_the_sign": "yes"}}, "r²SCAN+rVV10_structure_of_the_wurtzite_phase": {"cell_A": [[9.688, 0.0, 0.0], [0.0, 11.187, 0.0], [0.0, 0.0, 10.828]], "fractional_positions": {"Ga": "0.9977 0.0085 0.9964; 0.1638 0.2468 0.9987; 0.9973 0.1616 0.2463; 0.9944 0.0065 0.4992; 0.1572 0.2506 0.5001; 0.9953 0.1678 0.7485; 0.1599 0.4135 0.7502; 0.9960 0.6719 0.2586; 0.1594 0.9240 0.2515; 0.9928 0.4979 0.5079; 0.9937 0.6666 0.7443; 0.1579 0.9201 0.7502; 0.3312 0.1671 0.2551; 0.5049 0.4120 0.2497; 0.5080 0.2499 0.4918; 0.3349 0.4959 0.0010; 0.5036 0.7458 0.9951; 0.5050 0.9198 0.2545; 0.5102 0.7522 0.5046; 0.5062 0.9139 0.7455; 0.8319 0.2474 0.9926; 0.6708 0.1629 0.2561; 0.6726 0.9990 0.4994; 0.8334 0.2479 0.5026; 0.6724 0.1631 0.7412; 0.8329 0.4144 0.7462; 0.6645 0.5004 0.9953; 0.8374 0.9210 0.2559; 0.6724 0.5006 0.5039; 0.8320 0.7518 0.5032; 0.6730 0.6688 0.7462; 0.8371 0.9195 0.7427", "In": "0.1642 0.4116 0.2511; 0.9970 0.4936 0.9944; 0.1595 0.7532 0.0034; 0.1608 0.7542 0.4999; 0.3344 0.9956 0.0064; 0.5042 0.2520 0.0089; 0.3363 0.0023 0.4964; 0.3312 0.1655 0.7462; 0.5064 0.4139 0.7499; 0.3377 0.6702 0.2459; 0.3362 0.4954 0.4994; 0.3332 0.6704 0.7553; 0.6689 0.9993 0.0010; 0.8310 0.4116 0.2544; 0.8318 0.7536 0.9988; 0.6668 0.6682 0.2539", "N": "0.9970 0.0011 0.1810; 0.1641 0.2346 0.1806; 0.9952 0.1684 0.4312; 0.1498 0.4133 0.4455; 0.9990 0.0058 0.6811; 0.1509 0.2532 0.6805; 0.9988 0.1715 0.9319; 0.1784 0.4075 0.9329; 0.9973 0.5153 0.1884; 0.1537 0.7597 0.2006; 0.9847 0.6582 0.4383; 0.1508 0.9293 0.4285; 0.9974 0.4998 0.6900; 0.1518 0.7574 0.6952; 0.9970 0.6633 0.9191; 0.1530 0.9269 0.9287; 0.3346 0.0000 0.2059; 0.5028 0.2439 0.2051; 0.3309 0.1847 0.4357; 0.5188 0.4132 0.4310; 0.3328 0.9833 0.6924; 0.5136 0.2409 0.6709; 0.3258 0.1709 0.9405; 0.4999 0.4262 0.9425; 0.3451 0.4906 0.1820; 0.5051 0.7678 0.1728; 0.3483 0.6756 0.4424; 0.5164 0.9116 0.4341; 0.3206 0.4928 0.6926; 0.5140 0.7528 0.6831; 0.3396 0.6606 0.9521; 0.5017 0.9030 0.9240; 0.6698 0.0005 0.1990; 0.8323 0.2364 0.1769; 0.6722 0.1633 0.4370; 0.8321 0.4127 0.4508; 0.6696 0.9985 0.6821; 0.8339 0.2496 0.6838; 0.6740 0.1704 0.9208; 0.8174 0.4082 0.9280; 0.6574 0.4951 0.1749; 0.8433 0.7608 0.1949; 0.6700 0.6652 0.4497; 0.8360 0.9165 0.4387; 0.6802 0.5073 0.6824; 0.8341 0.7544 0.6846; 0.6593 0.6603 0.9278; 0.8465 0.9257 0.9214"}}, "run_times": ["one phase's search with PET-MAD, and its r²SCAN+rVV10 relaxations in our DFT code (96 atoms): 181 s on 4 vCPUs (AMD EPYC).", "one phase's search with PET-MAD, and its r²SCAN+rVV10 relaxations in our DFT code (96 atoms): 119 s on 8 vCPUs (AMD EPYC).", "one phase's r²SCAN+rVV10 relaxations in our DFT code as a clamped film, with starts and steps from PET-MAD (96 atoms): 74 s on 8 vCPUs (AMD EPYC).", "r²SCAN+rVV10 relaxations and responses to fields and strains, for 1 phase, in our DFT code (96 atoms): 123 s on one H100.", "the phases relaxed again in r²SCAN, in our DFT code, with steps from PET-MAD (96 atoms): 153 s on 8 vCPUs (Intel Xeon).", "r²SCAN relaxations and responses to fields and strains, for 1 phase, in our DFT code (96 atoms): 5,430 s on 16 vCPUs (Intel Xeon 6975P-C).", "the phases relaxed again in PBEsol, in our DFT code, with steps from PET-MAD (96 atoms): 148 s on 8 vCPUs (Intel Xeon).", "PBEsol relaxations and responses to fields and strains, for 1 phase, in our DFT code (96 atoms): 7,298 s on 16 vCPUs (Intel Xeon Platinum 8259CL).", "the phases relaxed again in LDA, in our DFT code, with steps from PET-MAD (96 atoms): 222 s on 8 vCPUs (Intel Xeon).", "LDA relaxations and responses to fields and strains, for 1 phase, in our DFT code (96 atoms): 67 s on one H100.", "HSE06 single points in our DFT code, with a search for lower electronic states (96 atoms): 29 s on one H100."]}